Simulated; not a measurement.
{"film": "CoSi2", "face": "CoSi₂(110)", "precursor": "Co(iPr-dad)2", "co_reactants": ["SiH2Cl2"], "abbreviations": {"iPr-dad": "1,4-diisopropyl-1,4-diazabutadiene, C8H16N2"}, "about": "A calculated cycle of thermal atomic layer deposition (ALD), in growth on one face of the film itself, so it says nothing of nucleation on another material. Its values are calculated, and use a measurement only where they say so. The precursor and the process may never have been tried, and volatility wasn't calculated. * marks an adsorbed species, (g) a gas and (s) a solid. Formulas show which atoms are joined, and no multiple bonds.", "caveat": "In rev-vdW-DF2's tests of this slab with Cl, CO and an adatom, a finer k-mesh than the energies' moved an energy of adsorption by up to 0.03 eV (1.8%), a wider cell (where the site was the same) by 0.02 eV (1.3%), and more held layers by 0.03 eV (1.8%), where the percentages are of those energies' mean size.", "series": ["Thermal ALD on CoSi₂(110) with SiH2Cl2, in which the metal's precursor changes", "Thermal ALD on CoSi₂(110) from Co(iPr-dad)2, in which the co-reactant changes", "Thermal ALD from Co(iPr-dad)2 and SiH2Cl2, in which the film or its face changes"], "conditions": "Co(iPr-dad)2 at 10 Pa for 2 s, then SiH2Cl2 at 100 Pa for 10 s, each followed by 5 s in vacuum.", "method": {"slab": "The slab was cut from the crystal at rev-vdW-DF2's lattice (a = 5.349 Å), and is 7.6 Å thick, with its lowest 60% of atoms held and Co and Si outermost. In rev-vdW-DF2 its surface energy is 16% above that of the lowest face that was tried, (111), at chemical potentials midway between those of the film's equilibria with its two neighbouring solids.", "dft": "Plane-wave PAW DFT in our DFT code. Each adsorbed fragment and each step was calculated alone on a slab about 11 to 14 Å wide. Learned potentials proposed poses and paths, and rev-vdW-DF2 gave the structures and the adsorbates' harmonic vibrations. r²SCAN+rVV10, optB88-vdW and RPBE are single points on those. optB88-vdW is close kin to rev-vdW-DF2, so their agreement shows little. RPBE has no dispersion, and can leave a molecule unbound on those structures, which acts as a false barrier to its landing, so its kinetics means little for bulky precursors.", "network": "The steps were listed by rule: the loss of each ligand, the scissions of small fragments, chosen transfers of H and of ligands, and the ways to volatile products. A step outside that list may be faster. A metal complex or silane that any of our cycles doses is taken only in the pose in which it lands, even where a step makes it on the face. Some have a form that is lower by 0.2 to about 2 eV, so such a step can be far too slow. A larger ligand breaks down only by the one or two routes that a rough search with the learned potential PET-MAD found easiest, and takes H in one order. That choice matters: for one Ru precursor, adding other cycles' carbon fragments cut the growth 7 to 600 times, and the precursor's own deposition thousands of times.", "rates": "Harmonic transition-state theory, on the adsorbates' own modes less a saddle's lowest, with those under 50 cm⁻¹ raised to that, and ideal gases with their full entropy. There's no tunnelling, and equivalent paths count once. Diffusion and a molecule's landing in its adsorbed state are assumed to have no barrier. An atom joins or leaves a solid, with no barrier, as a bare adatom. On a flat face a lone one usually lies well above the solid, so the last ligand may leave more easily at a real step or island. A metal atom can also do so with one of the face's O, as at a kink, and in a further run with one halogen. Either can give etching, which may or may not be real. Where DFT's layers of a compound film's own elements, or of Al or Zn, gather into islands, atoms also pass straight between those and the solids, which can speed etching as well as growth, though a step's values are a lone adatom's. Other atoms first have to leave theirs.", "simulation": "Our own mean-field rate equations, with 15 sites a nm² and nothing fitted to measurements, ran from the clean face for up to 100 cycles. Residues can go on building up for thousands, so even a growth that isn't marked as still changing may later fall, or stop. By-products never return, one with a metal, Si or B but no C or H leaves no faster than its vapour pressure in that functional allows (where it isn't also a reactant, and the calculated solids and 100 Pa of O2 can make it up; RPBE's is often many powers of ten above the others', and can give false etching), and the face keeps its structure. In a cycle, residues stay on top and block the face, and a solid that their chemical potentials favour is only noted. The precursor was also run by itself, on the steps that all its cycles on this face share, and once more with its metal's carbides, nitrides, oxides and phosphides free to grow and one atomic layer of the film within reach. Any carbon of its own can also become graphite, with no barrier, in a third such run, and in no other. In those three its own O, and its N except on a nitride, are crowded as its other fragments are. No other solid has a surface of its own, so the model can miss the growth of an oxide that ends a real window. The cycles ended sooner only where they repeated exactly, or were very slow to integrate. Any others are marked as still changing if their deposit varied by over 5% plus 0.005 atoms a nm² in the last 30, unless they swing. A swing's mean can depend on the time steps. The metal and each calculated compound of the film's two elements can grow, with no barrier to nucleation or to mixing, though a bare metal atom reaches a compound only through its pure solid, and one atomic layer of the earlier film can react in each cycle, or in the whole of a reactant's run by itself. Many windows rest on that depth. Si or B that nothing takes up stays adsorbed, so its dose limits itself by assumption. Bare foreign adatoms that are under 1e-20 a site name no solid, unless the face also holds islands of them, or bare carbon chains.", "crowding": "A fragment's binding weakens as in DFT's layers of it, or of one with the same two or more atoms other than H, and steeply beyond the densest, which a small cell can make too sharp for a large ligand. Any other, and NH3, is raised by the layer's spreading pressure times its van der Waals footprint, and if it's volatile by at most its binding. Any attraction in DFT's layers is left out, unless single atoms gather into islands. A gas with a calculated vapour pressure counts as volatile above 1e-4 Pa, a sharp switch that can itself start or stop the growth. Only this cycle's own layers lend their curves, so another cycle on this face may crowd the same fragment differently. A molecule that may lie on top of the layer takes almost no room, so one that evaporates slowly can pile up past a layer. A metal complex's saddle is raised as its reactants are, and any other by the mean of its two sides. There are no hydrogen bonds between unlike species, so NH3 and H2O are hindered too much. In 5678 of our rev-vdW-DF2 calculations of a fragment or a saddle in a layer of another, made after this rule was chosen, the mean rise was 0.52 eV, and 0.80 eV by this rule, whose mean error was 0.50 eV (77% of the rises' mean size). 40% of those layers were of O, CO, Cl or F, and 75% on pure metals. A full layer can jam, since a step's products need their whole size in it, which can give a false lack of growth. Growth can be very sensitive to those sizes: making one residue 7% smaller cut one cycle's a hundredfold, and giving fragments that differ only in H their own sizes, in place of one, moved some onsets by over 200 K, in several functionals alike. The model also assumes that H crowds only H, that bare metal atoms crowd only each other, that a co-reactant's own O, N, halogen, Si, B, Al or Zn species crowd only each other (but for O beside a halide or oxide precursor), and that all the rest crowd each other. In DFT's layers those groups do crowd each other. The assumption stands in for a real layer's defects and for reactions on top of it, so the groups' amounts can add up to more than a real face holds. One further run has a single group. Where a layer was calculated in two cells, and its lone fragment binds more strongly in the wider one than in the narrower, that gain is left out, as is any smaller repulsion."}, "checks_against_measurements": ["This model missed our pass mark against published processes (70% of each outcome right, and temperatures within 50 K, better than guessing their median and 75% in order). So did an earlier version, whose cases guided its changes. It ran at its own doses, on flat faces, and is fitted to no case, but wasn't built blind to any. Growth counted, self-limited or not, at any temperature that the paper tried, unless one foreign solid stayed favoured. The figures are rev-vdW-DF2's. Its new cases are too few for a pass. Of 6 processes that grew the metal, it grew it in 3, but all of those are just old cases with one more dose. In 6 that grew an oxide or a nitride, it grew no metal, but nothing else either. For 7 precursors, its temperatures of decomposition were a mean 219 K from the published ones (42% of the absolute temperature; +162 K with its sign), or 120 K (23%; +40 K) if their carbon can become graphite, against 85 K for guessing their median. Many of the published ones are only upper bounds, and one is disputed. On the old cases, which are no test of the changes, it grew the metal in 19 of the 24 that did (RPBE in 4, and rev-vdW-DF2 in 2 if every adsorbate crowds every other), and wrongly in 3 of the 11 that didn't. It was off by 78 K (16%; +58 K) in 18 lowest reported temperatures of growth, against 47 K for guessing, and by 267 K (50%; +255 K) in 8 of decomposition, or 126 K (24%; +37 K) with graphite, against 86 K. Temperatures outside 50 to 650 °C count as those ends, and without graphite 9 of the 15 precursors didn't decompose below 650 °C. Most of the processes that grew the metal burn the ligands of Ru, Rh or Ir, and none confirms the model's growth from a chloride, or of a silicide or an aluminide.", "The model also missed our pass mark on published processes for Co, Cu, Ni, Pt, W and four nitrides, with no silicide or aluminide among them. They were listed beforehand, but the model was then changed after runs on closely related cycles, and a few weren't calculated. In rev-vdW-DF2 it grew the metal in 13 of 15 that did (7 if every adsorbate crowds every other, and 4 in RPBE), though two of those were only a Cu precursor's own decomposition. The count stayed at 13 until more of nitrogen's steps were added, which made it 14, but that came after these results had been seen, so the gain is no test. It grew the metal in just 2 of 12 more that had been set aside as poorer tests. It grew a conducting nitride in 2 of 10 that did, and only from 450 °C. Of 28 that gave an oxide, another nitride or nothing, it wrongly grew the conductor in 11 (4 with that crowding), and nothing in 14. With O₂ or O₃ as the only co-reactant, all 12 processes of Co, Cu, Ni and W really gave oxides, but it gave the metal in 7. It was off by a mean 122 K (23% of the absolute temperature; +89 K with its sign) in 11 lowest reported temperatures of growth, most of all on the nitrides, against 79 K for guessing their median. In 11 temperatures of decomposition, many only bounds and none on Cu or Ni, it was off by 264 K (51%; +264 K), or 135 K (26%; +84 K) with graphite, against 66 K. Those figures count as 650 °C the 2 that didn't grow below that, and the 7 that didn't decompose (1 with graphite).", "Against the tabulated enthalpies of 26 whole reactions of 12 precursors (halides, carbonyls and RuO₄), for each molecule of precursor, the mean absolute error was 1.57 eV (47% of the mean size) in rev-vdW-DF2, 1.59 (47%) in r²SCAN+rVV10, 1.94 (57%) in optB88-vdW and 1.76 (52%) in RPBE. Every one was too far uphill in every method, so the methods' spread doesn't show this error. VASP repeated three of them in all but RPBE, and was a further 0.05 to 0.36 eV uphill (2% to 13% of the error). In rev-vdW-DF2, 93 differences between them of over 0.3 eV (5.1 on average) were 15% off, and 95% had the right sign. So rev-vdW-DF2 missed our pass mark (0.5 eV and 15%). For 3 that burn two precursors' ligands, the mean absolute error was 5.53 eV (8.9% of the mean size) in rev-vdW-DF2, 4.46 (7.1%) in r²SCAN+rVV10, 5.67 (9.1%) in optB88-vdW and 4.88 (7.8%) in RPBE. So rev-vdW-DF2 missed our pass mark (the same).", "Against 15 barriers of small molecules on Ru, Rh, Ir and NiAl, derived from measurements (three are those of functionals that match molecular beams, one of them RPBE), the mean absolute error was 0.41 eV (46% of the mean size) in rev-vdW-DF2, 0.50 (55%) in r²SCAN+rVV10, 0.35 (39%) in optB88-vdW and 0.16 (18%) in RPBE. On average rev-vdW-DF2 put the 7 from the gas 0.56 eV (77%) too low, the 5 splittings on the surface 0.29 eV (31%) too low and the 3 recombinations 0.28 eV (22%) too high. In rev-vdW-DF2, 29 differences between them of over 0.2 eV (0.87 on average) were 58% off, and 86% had the right sign. So rev-vdW-DF2 missed our pass mark (0.2 eV and 25%, with differences under 50% off and 85% right in sign). RPBE met it. Trends between faces are barely tested. No measured case had a halogen, a precursor or a large ligand, or was on Mo or a silicide.", "Against 9 binding energies of H, O and small molecules on Ru, Rh and Ir, derived from measurements, the mean absolute error was 0.33 eV (29% of the mean size) in rev-vdW-DF2, 0.49 (43%) in r²SCAN+rVV10, 0.33 (29%) in optB88-vdW and 0.29 (25%) in RPBE. In rev-vdW-DF2, all of them were too strong. RPBE's error is mostly that of NH₃ and two alkanes, which it binds too weakly or not at all. In rev-vdW-DF2, 7 differences between them of over 0.2 eV (0.61 on average) were 25% off, and 100% had the right sign. So rev-vdW-DF2 missed our pass mark (0.2 eV and 25%, with differences under 50% off and 85% right in sign). Trends between faces are barely tested. No measured case had a halogen, a precursor or a large ligand, or was on Mo or a compound."], "this_network": {"fragments": 95, "steps": {"with a saddle": 126, "with no saddle on their lowest proposed path": 2, "dropped, since a fragment of theirs falls apart by itself": 2}, "layers": 18}, "how_steps_are_given": "Each functional's list is the reaction energy and the barrier (electronic, in eV), and log10 of the rate constant per second at 200, 300 and 400 °C. All are for the bare face, and count from reactants that lie apart, so crowding changes them. A rate is the constant times each reactant's coverage, and a landing's is for one site at its dose's pressure. The bonds and the prefactor are rev-vdW-DF2's, and the prefactor goes with the electronic barrier at 300 °C. The lists of fastest steps rank only scissions, chosen transfers and desorption, and not additions or most other reverse steps, which may be faster.", "cycle": {"simulation": "rev-vdW-DF2's at 575 °C", "outcome": "self-limited growth, with solid C favoured", "its last cycle's balance for each Co atom, to two figures, without traces but with side reactions, which an endless supply of gas can make huge": "Co(iPr-dad)2(g) + 49000 SiH2Cl2(g) → CoSi2(s) + 0.5 CH3CCH(g) + 49000 SiCl2(g) + 5.2 C2H2(g) + 4 HCN(g) + 49000 H2(g) + 4 HCl(g)", "route": "One closed route along that cycle's net flows, for one unit of CoSi2. Others run beside it, so its net reaction needn't be the balance.", "net": {"reaction": "Co(iPr-dad)2(g) + 8 SiH2Cl2(g) → CoSi2(s) + 6 SiCl2(g) + 6 C2H2(g) + 4 HCN(g) + 14 H2(g) + 4 HCl(g)", "electronic energy, and free energy at 200, 300 and 400 °C with each gas at 1 bar, in eV": {"rev-vdW-DF2": [33.58, 13.3, 9.75, 6.16], "r²SCAN+rVV10": [38.14, 17.87, 14.31, 10.73], "optB88-vdW": [33.52, 13.25, 9.69, 6.11], "RPBE": [30.04, 9.77, 6.21, 2.63]}, "agreement": "The functionals agree on the sign at 300 °C, where they differ by up to 8.10 eV, or 81% of its mean size.", "by_other_methods": {"about": "Enthalpy at 298 K, partly from measurement. The gases and the solid's free atoms are in each method, in Gaussians, with rev-vdW-DF2's vibrations. The atoms condense by their elements' measured enthalpies of sublimation (CRC Handbook, 2000), and a compound forms from its elements in rev-vdW-DF2. It has no spin–orbit coupling, whose lowering of a heavy atom would put deposition further downhill. No rate or simulation uses it. Against the tabulated enthalpies of 12 reductions of gaseous halides and oxides by H₂, the mean absolute error was 0.46 eV (20% of the mean size) in ωB97M-V, 0.55 (23%) in ωB97M(2) and 0.35 (15%) in CCSD(T). So ωB97M-V missed our pass mark (0.5 eV and 15%). On the 26 reactions by which the slabs' methods were checked, the mean absolute error was 0.72 eV (21% of the mean size) in ωB97M-V, 0.85 (25%) in ωB97M(2) and 0.32 (9.4%) in CCSD(T). On the 3 that burn ligands, the mean absolute error was 1.68 eV (2.7% of the mean size) in ωB97M-V, 1.68 (2.7%) in ωB97M(2) and 0.32 (2.1%) in CCSD(T) (on the 1 that gave a value). No scored case had Rh or Ir. The double hybrid ωB97M(2) can break down on Ni and Co complexes: it gives 4.0 eV for Ni(CO)4 → Ni + 4 CO, over twice CCSD(T)'s 1.9. No scored case had Co.", "enthalpy_at_25_°C_eV": {"ωB97M-V": 30.9, "ωB97M(2)": 31.05}}}, "doses": [{"dose": "Co(iPr-dad)2", "sum": "Co(iPr-dad)2(g) → Co* + 4 HCN(g) + 14 H2(g) + 6 C2*", "steps": [{"step": "Co(iPr-dad)2(g) → Co(iPr-dad)2*", "rev-vdW-DF2": [-1.9, 0.0, 3.6, 3.6, 3.6], "r²SCAN+rVV10": [-2.29, 0.0, 3.6, 3.6, 3.6], "optB88-vdW": [-2.06, 0.0, 3.6, 3.6, 3.6], "RPBE": [1.47, 1.47, -23.5, -20.6, -18.5]}, {"step": "Co(iPr-dad)2* → Co(CH3CH(CH3)NCHCNCH(CH3)CH3)(iPr-dad)* + H*", "rev-vdW-DF2": [-1.77, 0.91, 7.1, 8.5, 9.5], "r²SCAN+rVV10": [-1.58, 1.43, 1.6, 4.0, 5.6], "optB88-vdW": [-1.58, 0.98, 6.4, 7.9, 9.0], "RPBE": [-1.65, 0.14, 13.0, 13.1, 13.1], "bonds_at_the_saddle": "C–H 1.54 Å", "log10_prefactor": 16.6}, {"step": "Co(CH3CH(CH3)NCHCNCH(CH3)CH3)(iPr-dad)* → Co(iPr-dad)* + CH3CH(CH3)NCHCNCH(CH3)CH3*", "rev-vdW-DF2": [-2.17, 0.87, 4.5, 5.9, 6.9], "r²SCAN+rVV10": [-2.4, 0.62, 7.2, 8.1, 8.8], "optB88-vdW": [-2.01, 1.01, 3.0, 4.7, 5.9], "RPBE": [-2.37, 1.21, 0.9, 2.9, 4.3], "bonds_at_the_saddle": "Co–N 2.30 Å", "log10_prefactor": 13.6}, {"step": "Co(iPr-dad)* → Co* + iPr-dad*", "note": "Its lowest proposed path had no saddle. Any further barrier is the height of a pose on that path over the lowest one.", "rev-vdW-DF2": [-0.3, 0.5, 8.2, 9.2, 9.9], "r²SCAN+rVV10": [-0.36, 0.62, 6.9, 8.2, 9.0], "optB88-vdW": [-0.29, 0.47, 8.5, 9.4, 10.1], "RPBE": [-0.17, 0.26, 10.8, 11.3, 11.7], "log10_prefactor": 13.6}, {"step": "iPr-dad* → CH3CH(CH3)NCHCNCH(CH3)CH3* + H*", "rev-vdW-DF2": [-0.14, 0.48, 10.1, 10.8, 11.2], "r²SCAN+rVV10": [-0.25, 0.6, 8.9, 9.7, 10.3], "optB88-vdW": [-0.13, 0.55, 9.4, 10.1, 10.7], "RPBE": [-0.34, 0.58, 9.1, 9.9, 10.5], "bonds_at_the_saddle": "C–H 1.71 Å", "log10_prefactor": 15.0}, {"step": "CH3CH(CH3)NCHCNCH(CH3)CH3* → CH3CH(CH3)NCHCNC(CH3)CH3* + H*", "times": "2", "rev-vdW-DF2": [0.36, 1.05, 3.2, 4.8, 6.0], "r²SCAN+rVV10": [0.28, 1.07, 2.9, 4.6, 5.8], "optB88-vdW": [0.42, 1.14, 2.2, 4.0, 5.3], "RPBE": [0.67, 1.29, 0.6, 2.7, 4.2], "bonds_at_the_saddle": "C–H 1.75 Å", "log10_prefactor": 14.0}, {"step": "CH3CH(CH3)NCHCNC(CH3)CH3* → CH3CH(CH2)NCHCNC(CH3)CH3* + H*", "times": "2", "rev-vdW-DF2": [0.2, 0.9, 3.9, 5.3, 6.4], "r²SCAN+rVV10": [0.03, 0.83, 4.6, 6.0, 6.9], "optB88-vdW": [0.23, 1.02, 2.6, 4.3, 5.4], "RPBE": [0.1, 1.06, 2.1, 3.9, 5.1], "bonds_at_the_saddle": "C–H 1.53 Å", "log10_prefactor": 13.3}, {"step": "CH3CH(CH2)NCHCNC(CH3)CH3* → CH3CH(CH)NCHCNC(CH3)CH3* + H*", "times": "2", "rev-vdW-DF2": [0.11, 0.52, 9.0, 9.7, 10.3], "r²SCAN+rVV10": [-0.01, 0.49, 9.4, 10.1, 10.6], "optB88-vdW": [0.17, 0.59, 8.3, 9.1, 9.8], "RPBE": [0.17, 0.52, 9.0, 9.7, 10.3], "bonds_at_the_saddle": "C–H 1.65 Å", "log10_prefactor": 14.3}, {"step": "CH3CH(CH)NCHCNC(CH3)CH3* → CH3C(CH3)NCCHN* + CH3CHCH*", "times": "2", "rev-vdW-DF2": [-0.4, 0.73, 6.2, 7.5, 8.4], "r²SCAN+rVV10": [-0.42, 0.75, 6.0, 7.3, 8.3], "optB88-vdW": [-0.39, 0.73, 6.2, 7.5, 8.4], "RPBE": [-0.58, 0.71, 6.5, 7.7, 8.6], "bonds_at_the_saddle": "C–N 2.01 Å", "log10_prefactor": 13.9}, {"step": "CH3C(CH3)NCCHN* → CH3C(CH2)NCCHN* + H*", "times": "2", "rev-vdW-DF2": [0.33, 1.02, 2.3, 4.0, 5.2], "r²SCAN+rVV10": [0.14, 1.03, 2.3, 3.9, 5.1], "optB88-vdW": [0.42, 1.04, 2.2, 3.9, 5.1], "RPBE": [0.58, 1.33, -0.9, 1.3, 2.9], "bonds_at_the_saddle": "C–H 1.63 Å", "log10_prefactor": 13.0}, {"step": "CH3C(CH2)NCCHN* → CH3C(CH)NCCHN* + H*", "times": "2", "rev-vdW-DF2": [-0.07, 0.33, 10.7, 11.2, 11.5], "r²SCAN+rVV10": [-0.11, 0.33, 10.7, 11.2, 11.5], "optB88-vdW": [-0.07, 0.36, 10.4, 10.9, 11.3], "RPBE": [-0.04, 0.36, 10.4, 10.9, 11.3], "bonds_at_the_saddle": "C–H 1.70 Å", "log10_prefactor": 14.1}, {"step": "CH3C(CH)NCCHN* → CH2C(CH)NCCHN* + H*", "times": "2", "rev-vdW-DF2": [0.41, 0.89, 3.9, 5.3, 6.3], "r²SCAN+rVV10": [0.19, 0.8, 4.9, 6.1, 7.0], "optB88-vdW": [0.47, 1.01, 2.7, 4.3, 5.4], "RPBE": [0.87, 1.25, 0.1, 2.2, 3.6], "bonds_at_the_saddle": "C–H 1.55 Å", "log10_prefactor": 13.2}, {"step": "CH2C(CH)NCCHN* → CH2C(C)NCCHN* + H*", "times": "2", "rev-vdW-DF2": [0.96, 1.51, -0.7, 1.9, 3.7], "r²SCAN+rVV10": [0.94, 1.58, -1.5, 1.2, 3.1], "optB88-vdW": [1.01, 1.55, -1.2, 1.5, 3.3], "RPBE": [1.13, 1.72, -2.9, 0.0, 2.1], "bonds_at_the_saddle": "C–H 1.76 Å", "log10_prefactor": 15.1}, {"step": "CH2C(C)NCCHN* → CHC(C)NCCHN* + H*", "times": "2", "rev-vdW-DF2": [0.22, 0.56, 8.1, 9.0, 9.6], "r²SCAN+rVV10": [0.18, 0.62, 7.5, 8.5, 9.2], "optB88-vdW": [0.23, 0.6, 7.7, 8.6, 9.3], "RPBE": [0.25, 0.61, 7.6, 8.6, 9.3], "bonds_at_the_saddle": "C–H 1.79 Å", "log10_prefactor": 13.9}, {"step": "CHC(C)NCCHN* → CHC(C)N* + CCHN*", "times": "2", "rev-vdW-DF2": [-1.05, 0.82, 5.1, 6.5, 7.5], "r²SCAN+rVV10": [-1.14, 0.89, 4.3, 5.8, 6.9], "optB88-vdW": [-1.17, 0.82, 5.0, 6.5, 7.5], "RPBE": [-1.08, 0.79, 5.4, 6.8, 7.8], "bonds_at_the_saddle": "N–C 1.81 Å", "log10_prefactor": 13.7}, {"step": "CHC(C)N* → CHCC* + N*", "times": "2", "rev-vdW-DF2": [0.85, 1.34, -0.4, 2.1, 3.8], "r²SCAN+rVV10": [0.73, 1.36, -0.6, 1.9, 3.7], "optB88-vdW": [0.8, 1.29, 0.2, 2.6, 4.2], "RPBE": [0.81, 1.36, -0.5, 2.0, 3.7], "bonds_at_the_saddle": "C–N 2.15 Å", "log10_prefactor": 13.9}, {"step": "CH3CHCH* → CH3CCH* + H*", "times": "2", "rev-vdW-DF2": [0.15, 0.77, 5.6, 6.8, 7.7], "r²SCAN+rVV10": [-0.06, 0.69, 6.5, 7.5, 8.3], "optB88-vdW": [0.21, 0.85, 4.8, 6.1, 7.1], "RPBE": [0.28, 0.86, 4.7, 6.0, 7.0], "bonds_at_the_saddle": "C–H 1.42 Å", "log10_prefactor": 13.6}, {"step": "CH3CCH* → CH3CC* + H*", "times": "2", "rev-vdW-DF2": [0.93, 1.73, -3.1, -0.2, 1.9], "r²SCAN+rVV10": [0.89, 1.82, -4.1, -1.0, 1.2], "optB88-vdW": [0.94, 1.83, -4.2, -1.1, 1.1], "RPBE": [0.95, 1.79, -3.7, -0.7, 1.5], "bonds_at_the_saddle": "C–H 1.59 Å", "log10_prefactor": 15.1}, {"step": "CH3CC* → CH2CC* + H*", "times": "2", "rev-vdW-DF2": [0.35, 1.19, 1.0, 3.0, 4.4], "r²SCAN+rVV10": [0.24, 1.26, 0.3, 2.4, 3.9], "optB88-vdW": [0.32, 1.32, -0.4, 1.8, 3.3], "RPBE": [0.42, 1.41, -1.3, 1.1, 2.7], "bonds_at_the_saddle": "C–H 1.70 Å", "log10_prefactor": 13.4}, {"step": "CH2CC* → CHCC* + H*", "times": "2", "rev-vdW-DF2": [0.01, 0.68, 7.3, 8.4, 9.1], "r²SCAN+rVV10": [-0.14, 0.66, 7.5, 8.5, 9.2], "optB88-vdW": [0.11, 0.8, 6.1, 7.3, 8.2], "RPBE": [0.23, 0.86, 5.4, 6.8, 7.7], "bonds_at_the_saddle": "C–H 1.61 Å", "log10_prefactor": 14.4}, {"step": "CCHN* → CHC* + N*", "times": "2", "rev-vdW-DF2": [0.66, 1.08, 2.2, 4.1, 5.5], "r²SCAN+rVV10": [0.46, 0.95, 3.6, 5.3, 6.5], "optB88-vdW": [0.61, 1.05, 2.4, 4.3, 5.7], "RPBE": [0.68, 1.17, 1.2, 3.3, 4.8], "bonds_at_the_saddle": "C–N 2.14 Å", "log10_prefactor": 13.6}, {"step": "CHCC* → C2* + CH*", "times": "4", "rev-vdW-DF2": [0.5, 1.64, -4.0, -1.0, 1.1], "r²SCAN+rVV10": [0.31, 1.75, -5.1, -2.0, 0.3], "optB88-vdW": [0.46, 1.6, -3.5, -0.6, 1.4], "RPBE": [1.61, -3.6, -0.7, 1.3], "bonds_at_the_saddle": "C–C 2.26 Å", "log10_prefactor": 13.4}, {"step": "CHC* → C2* + H*", "times": "2", "rev-vdW-DF2": [1.29, 0.8, 3.1, 4.6], "r²SCAN+rVV10": [0.31, 1.4, -0.4, 2.0, 3.7], "optB88-vdW": [0.41, 1.31, 0.6, 2.9, 4.5], "RPBE": [0.49, 1.3, 0.7, 2.9, 4.5], "bonds_at_the_saddle": "C–H 1.61 Å", "log10_prefactor": 14.4}, {"step": "CH* → C* + H*", "times": "4", "rev-vdW-DF2": [0.91, 1.78, -4.4, -1.2, 0.9], "r²SCAN+rVV10": [0.86, 1.88, -5.4, -2.1, 0.2], "optB88-vdW": [0.91, 1.8, -4.6, -1.4, 0.8], "RPBE": [0.96, 1.86, -5.2, -1.9, 0.4], "bonds_at_the_saddle": "C–H 1.75 Å", "log10_prefactor": 14.4}, {"step": "C* + N* → CN*", "times": "4", "rev-vdW-DF2": [-0.33, 1.0, 2.4, 4.3, 5.5], "r²SCAN+rVV10": [-0.25, 1.32, -1.0, 1.5, 3.2], "optB88-vdW": [-0.24, 1.02, 2.3, 4.1, 5.4], "RPBE": [-0.41, 1.07, 1.7, 3.7, 5.0], "bonds_at_the_saddle": "C–N 2.11 Å", "log10_prefactor": 13.1}, {"step": "CN* + H* → HCN*", "times": "4", "rev-vdW-DF2": [-0.37, 0.52, 7.4, 8.3, 9.0], "r²SCAN+rVV10": [-0.22, 0.87, 3.7, 5.3, 6.4], "optB88-vdW": [-0.38, 0.52, 7.4, 8.3, 9.0], "RPBE": [-0.41, 0.55, 7.1, 8.1, 8.8], "bonds_at_the_saddle": "C–H 1.75 Å", "log10_prefactor": 12.9}, {"step": "HCN* → HCN(g)", "times": "4", "rev-vdW-DF2": [1.46, 1.46, 2.2, 4.8, 6.6], "r²SCAN+rVV10": [1.75, 1.75, -0.9, 2.2, 4.4], "optB88-vdW": [1.39, 1.39, 3.0, 5.4, 7.1], "RPBE": [0.78, 0.78, 9.4, 10.7, 11.7], "log10_prefactor": 17.6}, {"step": "2 H* → H2*", "times": "14", "rev-vdW-DF2": [0.13, 0.34, 10.7, 11.4, 11.8], "r²SCAN+rVV10": [0.29, 0.49, 9.2, 10.1, 10.7], "optB88-vdW": [0.09, 0.34, 10.7, 11.4, 11.8], "RPBE": [0.07, 0.31, 11.1, 11.7, 12.1], "bonds_at_the_saddle": "H–H 1.38 Å", "log10_prefactor": 14.4}, {"step": "H2* → H2(g)", "times": "14", "rev-vdW-DF2": [0.39, 0.39, 11.3, 11.8, 12.2], "r²SCAN+rVV10": [0.52, 0.52, 9.9, 10.7, 11.2], "optB88-vdW": [0.36, 0.36, 11.6, 12.1, 12.4], "RPBE": [0.22, 0.22, 13.0, 13.1, 13.1], "log10_prefactor": 15.3}]}, {"dose": "SiH2Cl2", "sum": "Co* + 8 SiH2Cl2(g) + 6 C2* → CoSi2(s) + 6 SiCl2(g) + 6 C2H2(g) + 4 HCl(g)", "steps": [{"step": "SiH2Cl2(g) → SiH2Cl2*", "times": "8", "rev-vdW-DF2": [0.0, 4.9, 4.9, 4.8], "r²SCAN+rVV10": [-0.48, 0.0, 4.9, 4.9, 4.8], "optB88-vdW": [-0.5, 0.0, 4.9, 4.9, 4.8], "RPBE": [0.17, 0.17, -0.5, 0.0, 0.5]}, {"step": "SiH2Cl2* → SiHCl2* + H*, with no saddle by assumption", "times": "8", "note": "Many starts of SiH2Cl2* fell apart as they relaxed on the learned potential PET-MAD, so the simulation lets it split and rejoin with no saddle, beside any path that has one. DFT didn't test that.", "reaction_energy_eV": {"rev-vdW-DF2": -0.88, "r²SCAN+rVV10": -1.17, "optB88-vdW": -0.73, "RPBE": -0.7}}, {"step": "SiHCl2* → SiHCl* + Cl*", "times": "2", "rev-vdW-DF2": [-0.01, 0.28, 9.8, 10.4, 10.7], "r²SCAN+rVV10": [-0.05, 0.35, 9.1, 9.8, 10.2], "optB88-vdW": [-0.01, 0.28, 9.8, 10.4, 10.7], "RPBE": [0.09, 0.4, 8.6, 9.3, 9.9], "bonds_at_the_saddle": "Si–Cl 2.73 Å", "log10_prefactor": 12.8}, {"step": "SiHCl2* → SiCl2* + H*", "times": "6", "rev-vdW-DF2": [0.01, 0.06, 13.0, 13.0, 13.1], "r²SCAN+rVV10": [-0.03, 0.03, 13.0, 13.1, 13.1], "optB88-vdW": [0.02, 0.09, 12.7, 12.8, 12.9], "RPBE": [0.06, 0.09, 12.6, 12.8, 12.9], "bonds_at_the_saddle": "Si–H 2.21 Å", "log10_prefactor": 13.6}, {"step": "SiCl2* → SiCl2(g)", "times": "6", "rev-vdW-DF2": [2.17, 2.17, -5.4, -1.6, 1.0], "r²SCAN+rVV10": [2.61, 2.61, -10.1, -5.4, -2.2], "optB88-vdW": [2.15, 2.15, -5.2, -1.4, 1.2], "RPBE": [1.51, 1.51, 1.6, 4.2, 6.0], "log10_prefactor": 17.5}, {"step": "SiHCl* → SiCl* + H*", "times": "2", "rev-vdW-DF2": [-0.46, 0.03, 13.0, 13.0, 13.0], "r²SCAN+rVV10": [-0.69, 0.0, 13.0, 13.1, 13.1], "optB88-vdW": [-0.3, 0.14, 11.8, 12.0, 12.2], "RPBE": [-0.51, 0.0, 13.0, 13.1, 13.1], "bonds_at_the_saddle": "Si–H 2.16 Å", "log10_prefactor": 13.3}, {"step": "SiCl* → Cl* + Si*", "times": "2", "rev-vdW-DF2": [0.95, 2.8, 4.5, 5.8], "r²SCAN+rVV10": [0.47, 1.23, -0.3, 2.0, 3.6], "optB88-vdW": [0.31, 0.86, 3.8, 5.4, 6.5], "RPBE": [0.6, 1.21, 0.0, 2.2, 3.8], "bonds_at_the_saddle": "Si–Cl 2.77 Å", "log10_prefactor": 12.9}, {"step": "C2* + H* → CHC*", "times": "6", "rev-vdW-DF2": [0.86, 4.5, 6.0, 7.1], "r²SCAN+rVV10": [-0.31, 1.09, 2.0, 4.0, 5.4], "optB88-vdW": [-0.41, 0.9, 4.0, 5.7, 6.8], "RPBE": [-0.49, 0.81, 5.0, 6.4, 7.5], "bonds_at_the_saddle": "C–H 1.61 Å", "log10_prefactor": 13.6}, {"step": "CHC* + H* → C2H2*", "times": "6", "rev-vdW-DF2": [-1.01, 0.82, 4.9, 6.4, 7.4], "r²SCAN+rVV10": [-0.97, 0.94, 3.6, 5.3, 6.4], "optB88-vdW": [-1.03, 0.9, 4.0, 5.6, 6.7], "RPBE": [-1.07, 0.85, 4.6, 6.1, 7.1], "bonds_at_the_saddle": "C–H 1.60 Å", "log10_prefactor": 13.6}, {"step": "C2H2* → C2H2(g)", "times": "6", "rev-vdW-DF2": [2.65, 2.65, -10.1, -5.3, -2.0], "r²SCAN+rVV10": [3.03, 3.03, -14.1, -8.6, -4.8], "optB88-vdW": [2.56, 2.56, -9.1, -4.5, -1.3], "RPBE": [2.01, 2.01, -3.2, 0.3, 2.8], "log10_prefactor": 18.0}, {"step": "Cl* + H* → HCl*", "times": "4", "rev-vdW-DF2": [1.09, 1.17, 1.6, 3.7, 5.1], "r²SCAN+rVV10": [1.31, 1.41, -1.0, 1.5, 3.3], "optB88-vdW": [1.06, 1.15, 1.7, 3.8, 5.2], "RPBE": [0.92, 1.01, 3.2, 5.0, 6.3], "bonds_at_the_saddle": "Cl–H 1.47 Å", "log10_prefactor": 13.9}, {"step": "HCl* → HCl(g)", "times": "4", "rev-vdW-DF2": [0.28, 0.28, 11.7, 12.0, 12.2], "r²SCAN+rVV10": [0.34, 0.34, 10.9, 11.4, 11.7], "optB88-vdW": [0.31, 0.31, 11.3, 11.7, 12.0], "RPBE": [-0.08, 0.0, 13.0, 13.1, 13.1], "log10_prefactor": 14.4}, {"step": "Co* → Co(s)", "reaction_energy_eV": {"rev-vdW-DF2": 1.18, "r²SCAN+rVV10": 1.08, "optB88-vdW": 1.07, "RPBE": 1.26}}, {"step": "1/2 Co(s) + Si* → 1/2 CoSi2(s)", "times": "2", "reaction_energy_eV": {"rev-vdW-DF2": -0.68, "r²SCAN+rVV10": -0.55, "optB88-vdW": -0.61, "RPBE": -0.56}}]}]}, "competing_reactions": {"fastest_steps_of_each_reactant_and_ligand": {"Co(iPr-dad)2*": [{"step": "Co(iPr-dad)2* → Co(CH3CH(CH3)NCHCNCH(CH3)CH3)(iPr-dad)* + H*", "values": "as above"}, {"step": "Co(iPr-dad)2* → Co(iPr-dad)2(g)", "rev-vdW-DF2": [1.9, 1.9, 4.3, 7.7, 10.0], "r²SCAN+rVV10": [2.29, 2.29, 0.1, 4.2, 7.1], "optB88-vdW": [2.06, 2.06, 2.6, 6.3, 8.8], "RPBE": [-1.47, 0.0, 13.0, 13.1, 13.1], "log10_prefactor": 24.4}, {"step": "Co(iPr-dad)2* → Co(iPr-dad)* + iPr-dad*", "rev-vdW-DF2": [-3.81, 0.89, 5.5, 7.0, 8.2], "r²SCAN+rVV10": [-3.72, 0.59, 8.6, 9.6, 10.4], "optB88-vdW": [-3.46, 0.92, 5.1, 6.8, 7.9], "RPBE": [-3.68, 0.52, 9.4, 10.3, 10.9], "bonds_at_the_saddle": "Co–N 2.42 Å", "log10_prefactor": 14.8}], "SiH2Cl2*": [{"step": "SiH2Cl2* → SiHCl2* + H*", "rev-vdW-DF2": [-0.88, 0.0, 13.0, 12.9, 12.8], "r²SCAN+rVV10": [-1.17, 0.0, 13.0, 13.1, 13.1], "optB88-vdW": [-0.73, 0.0, 12.6, 12.6, 12.5], "RPBE": [-0.7, 0.01, 12.3, 12.2, 12.2], "bonds_at_the_saddle": "Si–H 1.56 Å", "log10_prefactor": 12.9}, {"step": "SiH2Cl2* → SiH2Cl2(g)", "rev-vdW-DF2": [12.0, 12.6, 13.0], "r²SCAN+rVV10": [0.48, 0.48, 11.5, 12.2, 12.6], "optB88-vdW": [0.5, 0.5, 11.2, 11.9, 12.4], "RPBE": [-0.17, 0.0, 13.0, 13.1, 13.1], "log10_prefactor": 16.4}, {"step": "SiH2Cl2* → SiH2Cl* + Cl*", "rev-vdW-DF2": [-0.94, 7.6, 8.4, 8.9], "r²SCAN+rVV10": [-1.22, 0.45, 7.4, 8.2, 8.8], "optB88-vdW": [-0.8, 0.48, 7.1, 7.9, 8.5], "RPBE": [-0.64, 0.73, 4.4, 5.7, 6.7], "bonds_at_the_saddle": "Cl–Si 2.20 Å", "log10_prefactor": 12.1}], "iPr-dad*": [{"step": "iPr-dad* → CH3CH(CH3)NCHCNCH(CH3)CH3* + H*", "values": "as above"}, {"step": "iPr-dad* → iPr-dad(g)", "rev-vdW-DF2": [2.69, 2.69, -7.6, -2.7, 0.6], "r²SCAN+rVV10": [3.12, 3.12, -12.1, -6.5, -2.6], "optB88-vdW": [2.74, 2.74, -8.0, -3.1, 0.3], "RPBE": [0.35, 0.35, 13.0, 13.1, 13.1], "log10_prefactor": 21.0}]}, "the_precursor_alone": {"about": "One dose and purge of the precursor on the clean face at 400 °C, in rev-vdW-DF2's simulation.", "gases_given_off_less_taken_up_per_nm2": {"H2(g)": 9.2, "Co(iPr-dad)2(g)": -0.72, "HCN(g)": 0.61, "CH3CCH(g)": 0.029}, "left_on_each_nm2": {"Si*": 7.4, "Co*": 3.8, "CHC(C)N*": 2.2, "C2*": 1.1, "CHCHCH*": 0.55, "CHCC*": 0.09}, "one_of_its_routes": "Co(iPr-dad)2(g) → Co* + 4 CHC(C)N* + 14 H2(g) + 2 C2*", "steps": [{"step": "Co(iPr-dad)2(g) → Co(iPr-dad)2*", "values": "as above"}, {"step": "Co(iPr-dad)2* → Co(CH3CH(CH3)NCHCNCH(CH3)CH3)(iPr-dad)* + H*", "values": "as above"}, {"step": "Co(CH3CH(CH3)NCHCNCH(CH3)CH3)(iPr-dad)* → Co(iPr-dad)* + CH3CH(CH3)NCHCNCH(CH3)CH3*", "values": "as above"}, {"step": "Co(iPr-dad)* → Co* + iPr-dad*", "values": "as above"}, {"step": "iPr-dad* → CH3CH(CH3)NCHCNCH(CH3)CH3* + H*", "values": "as above"}, {"step": "CH3CH(CH3)NCHCNCH(CH3)CH3* → CH3CH(CH3)NCHCNC(CH3)CH3* + H*", "times": "2", "values": "as above"}, {"step": "CH3CH(CH3)NCHCNC(CH3)CH3* → CH3CH(CH2)NCHCNC(CH3)CH3* + H*", "times": "2", "values": "as above"}, {"step": "CH3CH(CH2)NCHCNC(CH3)CH3* → CH3CH(CH)NCHCNC(CH3)CH3* + H*", "times": "2", "values": "as above"}, {"step": "CH3CH(CH)NCHCNC(CH3)CH3* → CH3C(CH3)NCCHN* + CH3CHCH*", "times": "2", "values": "as above"}, {"step": "CH3C(CH3)NCCHN* → CH3C(CH2)NCCHN* + H*", "times": "2", "values": "as above"}, {"step": "CH3C(CH2)NCCHN* → CH3C(CH)NCCHN* + H*", "times": "2", "values": "as above"}, {"step": "CH3C(CH)NCCHN* → CH2C(CH)NCCHN* + H*", "times": "2", "values": "as above"}, {"step": "CH2C(CH)NCCHN* → CH2C(C)NCCHN* + H*", "times": "2", "values": "as above"}, {"step": "CH2C(C)NCCHN* → CHC(C)NCCHN* + H*", "times": "2", "values": "as above"}, {"step": "CHC(C)NCCHN* → CHC(C)N* + CCHN*", "times": "2", "values": "as above"}, {"step": "CH3CHCH* → CH3CCH* + H*", "times": "2", "values": "as above"}, {"step": "CH3CCH* → CH3CC* + H*", "times": "2", "values": "as above"}, {"step": "CH3CC* → CH2CC* + H*", "times": "2", "values": "as above"}, {"step": "CH2CC* → CHCC* + H*", "times": "2", "values": "as above"}, {"step": "CCHN* → CHC* + N*", "times": "2", "values": "as above"}, {"step": "CHCC* + N* → CHC(C)N*", "times": "2", "rev-vdW-DF2": [-0.85, 0.5, 7.3, 8.2, 8.9], "r²SCAN+rVV10": [-0.73, 0.63, 5.9, 7.0, 7.8], "optB88-vdW": [-0.8, 0.48, 7.5, 8.3, 9.0], "RPBE": [-0.81, 0.54, 6.8, 7.8, 8.5], "bonds_at_the_saddle": "C–N 2.15 Å", "log10_prefactor": 12.6}, {"step": "CHC* → C2* + H*", "times": "2", "values": "as above"}, {"step": "2 H* → H2*", "times": "14", "values": "as above"}, {"step": "H2* → H2(g)", "times": "14", "values": "as above"}]}, "by_thermodynamics": {"about": "Each reactant's most favourable overall reaction by itself or with the film, whatever its rate, among the calculated solids and this network's gases, by rev-vdW-DF2's free energy at 300 °C.", "Co(iPr-dad)2": {"reaction": "20 CoSi2(s) + Co(iPr-dad)2(g) → Si3N4(s) + 21 CoSi(s) + 16 SiC(s) + 16 H2(g)", "electronic energy, and free energy at 200, 300 and 400 °C with each gas at 1 bar, in eV": {"rev-vdW-DF2": [-11.23, -21.73, -23.21, -24.68], "r²SCAN+rVV10": [-10.96, -21.47, -22.94, -24.41], "optB88-vdW": [-12.04, -22.54, -24.02, -25.49], "RPBE": [-5.83, -16.33, -17.81, -19.28]}, "agreement": "The functionals agree on the sign at 300 °C, where they differ by up to 6.21 eV, or 28% of its mean size."}, "SiH2Cl2": {"reaction": "SiH2Cl2(g) → 1/2 Si(s) + 1/2 SiCl4(g) + H2(g)", "electronic energy, and free energy at 200, 300 and 400 °C with each gas at 1 bar, in eV": {"rev-vdW-DF2": [-0.11, -0.29, -0.31, -0.35], "r²SCAN+rVV10": [-0.09, -0.27, -0.3, -0.33], "optB88-vdW": [-0.08, -0.26, -0.29, -0.32], "RPBE": [0.05, -0.13, -0.16, -0.19]}, "agreement": "The functionals agree on the sign at 300 °C, where they differ by up to 0.15 eV, or 57% of its mean size."}}, "decomposition_in_the_gas": {"method": "Single points in Gaussian bases in our DFT code, on PBE0-D3(BJ) structures, for the single steps that a search with the learned potential OrbMol-v2 found likeliest. Saddles have transition-state theory's rates, and bonds that break without one a ceiling, from rejoining at every collision. The rates are for 10 Pa of the vapour in 100 Pa of N2, and are forward ones alone, so less is lost where the products rejoin. Surfaces, chains and routes of several steps aren't counted, and can be far faster. Against 5 measured rates of silanes' and aluminium alkyls' eliminations at high pressure, the rates were off by a mean factor of 18.1 in ωB97M-V, 19.8 in PBE0-D3(BJ) and 86.0 in r²SCAN-D4. As free-energy barriers, in ωB97M-V, 8 differences between them of over 0.2 eV (0.68 on average) were 29% off, and 100% had the right sign. So ωB97M-V missed our pass mark (tenfold, with differences under 50% off and 85% right in sign). No transition metal's rate was checked, nor the slowing at low pressure. These rates aren't in the simulation.", "Co(iPr-dad)2": {"fastest_at_400_°C": "Co(iPr-dad)2 → Co(CH3CH(CH3)NCHCHNCHCH3)(iPr-dad) + CH3", "doubts": ["The total lacks Co(iPr-dad)2 → Co(CH3CH(CH3)NCHCHNH)(iPr-dad) + CH3CHCH2, which has no rate but may be faster."], "log10 of a ceiling on the calculated channels' forward rate per second at 200, 300 and 400 °C": {"ωB97M-V": [-4.6, -0.4, 2.6], "PBE0-D3(BJ)": [-3.8, 0.3, 3.2], "r²SCAN-D4": [-2.3, 1.6, 4.3], "ωB97M(2)": [-4.8, -0.5, 2.5]}}, "SiH2Cl2": {"fastest_at_400_°C": "SiH2Cl2 → SiHCl + HCl", "log10 of the calculated channels' forward rate per second at 200, 300 and 400 °C": {"ωB97M-V": [-18.9, -13.3, -9.4], "PBE0-D3(BJ)": [-17.4, -12.1, -8.4], "r²SCAN-D4": [-18.2, -12.7, -8.9], "ωB97M(2)": [-19.7, -14.0, -10.0], "CCSD(T)": [-19.3, -13.6, -9.7]}}}}, "simulated_growth": {"about": "Simulated every 25 °C. Growth is the metal's atoms a nm² in the last cycle, and counts from 0.15. It's unlimited, as in chemical vapour deposition, if it's over 30 or if a dose of the precursor by itself still deposits over a quarter as much after 200 to 1,900 s of it, on the shared steps, which lack any traps or routes that this cycle's add. That deposit may then still be changing, by tenfold or more. What one reactant deposits otherwise is named at about that share, and etching is a net loss of the metal. Such rates assume an endless supply of gas. Self-limited growth needn't be saturated, since the cycle may clear the residues that stop a reactant by itself. A window is where growth is self-limited, the metal's share of the deposit is within 9 at.% of the film's, the precursor doesn't go on depositing with its residues, and no foreign solid is named. One is named only if it's favoured at the end of every dose (in unlimited growth, of the precursor's), among the elements and the incomplete set of compounds, nearly all binary, that were calculated. The face also has to hold over one atom a nm² of each of its foreign elements, even if only in whole ligands, so a solid may be favoured within a window too. Of several, the one that gains most for each of its atoms is named, though another may be more stable. Wherever growth passed those tests as self-limited, up to five cycles were also run with the precursor's dose 100 times as long, and likewise with that of any co-reactant with Al or Zn. The precursor's part of a deposit is its metal, and that co-reactant's is all the rest. Unless that part was then under 4.5 atoms a nm², or under 7.5 times the usual growth, whole runs followed with the dose 10 and 100 times as long, and one that swings gives its mean. A rise from one length to the next is steep if each usual dose's length adds over 0.15 atoms a nm², and over a quarter of the usual growth. Growth doesn't count as self-limited where that part passes 45 atoms a nm² (80 for the precursor on a metal, with a co-reactant of Si or B, or with one of Al or Zn where the precursor alone deposits under 0.15) with or after a steep rise, even if it then levels off. Where the hundredfold dose gave under 45, but over 13.5 and over 22.5 times the usual growth, a dose 1,000 times as long was run too, which counts only if its own rise is steep. All those runs start from the clean face, which a longer dose can poison sooner, so a rise can be missed. The amounts are given up to 400 °C, and not for the further runs. All four functionals put every checked deposition from a halide, a carbonyl or RuO4 too far uphill, by about half of its enthalpy's mean size, so a lack of growth, or etching, may be false even where they agree.", "doubt": "The precursor's carbon has no sink in the model's main runs, so any that stays shuts the face, and limits the growth by assumption. A lack of deposition by the precursor alone, or a window's upper end, is therefore no sign that it's stable. In the other limit, if its carbon can also become graphite with no barrier, which may be too easy, the precursor alone first goes on depositing at 500 °C in rev-vdW-DF2. Only bare C atoms and chains become graphite, so any other fragments can jam the face, and delay that by over 100 K. Near or below the simulated amounts of SiCl*, DFT's layers rebuild the face or react, so their saturation is unsure, and a real face may go on reacting.", "rev-vdW-DF2": {"outcomes": {"50 to 75 °C": "no growth of CoSi2, with solid Si3N4 favoured", "100 to 175 °C": "no growth of CoSi2, with solid C favoured", "200 to 300 °C": "no growth of CoSi2, with solid Si3N4 favoured", "325 to 550 °C": "no growth of CoSi2, with solid C favoured", "575 to 650 °C": "self-limited growth, with solid C favoured"}, "°C": [100, 150, 200, 250, 300, 350, 400], "Co in a cycle": [0.0097, 0.0082, 0, 0, 0, 0.0067, 0.012], "Si in a cycle": [0.019, 0.016, 0, 0, 0.0057, 0.013, 0.024], "Co from the precursor alone, with no sink for its carbon": [0, 0, 0, 0, 0, 0, 0], "Co from the precursor alone, if its residues can form solids, and its carbon graphite, with no barrier": [0, 0, 0, 0, 0, 0, 0], "still_changing_in_the_last_cycle": "100 to 225 and 300 to 475 °C", "C left in broken ligands by its first dose": [16, 15, 14, 12, 12, 10, 11], "at_400_°C_where_the_cycles_give_no_growth": {"left_on_each_nm2": {"Si*": 12, "CHC(C)N*": 2.0, "CHCC*": 1.4, "SiCl*": 1.4}, "most_limiting_step": "None was confirmed. Making Cl* + H* → HCl* ten times faster both ways raises the growth a few cycles later from 0.011 to 0.043, the most of 38 tried that pile up no residue, but that gain fades. Over the last 20 of 200 more cycles the mean growth is 0.0011 with that haste, and 0.003 without. No other step was followed so long."}}, "r²SCAN+rVV10": {"outcomes": {"50 to 450 °C": "no growth of CoSi2, with solid Si3N4 favoured", "475 to 550 °C": "no growth of CoSi2, with solid C favoured", "575 to 650 °C": "no growth of CoSi2, with solid SiC favoured"}, "°C": [100, 150, 200, 250, 300, 350, 400], "Co in a cycle": [0, 0.012, 0, 0, 0, 0, 0], "Si in a cycle": [0, 0.024, 0, 0, 0, 0, 0.005], "Co from the precursor alone, with no sink for its carbon": [0, 0, 0, 0, 0, 0, 0], "Co from the precursor alone, if its residues can form solids, and its carbon graphite, with no barrier": [0, 0, 0, 0, 0, 0, 0], "still_changing_in_the_last_cycle": "150 and 450 to 550 °C", "C left in broken ligands by its first dose": [15, 15, 15, 13, 12, 12, 11], "at_400_°C_where_the_cycles_give_no_growth": {"left_on_each_nm2": {"Si*": 7.0, "SiCl*": 3.9, "CHC(C)N*": 3.5, "CHCHCH*": 0.6}, "most_limiting_step": "None was confirmed. Making Cl* + H* → HCl* ten times faster both ways raises the growth a few cycles later from 0.0023 to 0.01, the most of 34 tried that pile up no residue, but that gain fades. Over the last 20 of 200 more cycles the mean growth is 0.00029 with that haste, and 0.00066 without. No other step was followed so long."}}, "optB88-vdW": {"outcomes": {"50 to 100 °C": "no growth of CoSi2, with solid Si3N4 favoured", "125 to 225 °C": "no growth of CoSi2, with solid C favoured", "250 to 325 °C": "no growth of CoSi2, with solid Si3N4 favoured", "350 to 475 °C": "no growth of CoSi2, with solid C favoured", "500 to 600 °C": "self-limited growth, with solid C favoured", "625 to 650 °C": "self-limited growth"}, "°C": [100, 150, 200, 250, 300, 350, 400], "Co in a cycle": [0, 0, 0, 0, 0, 0, 0.013], "Si in a cycle": [0, 0, 0, 0, 0, 0.0095, 0.026], "Co from the precursor alone, with no sink for its carbon": [0, 0, 0, 0, 0, 0, 0], "Co from the precursor alone, if its residues can form solids, and its carbon graphite, with no barrier": [0, 0, 0, 0, 0, 0, 0.007], "still_changing_in_the_last_cycle": "350 to 425 °C", "C left in broken ligands by its first dose": [15, 15, 15, 12, 11, 9.9, 11], "at_400_°C_where_the_cycles_give_no_growth": {"left_on_each_nm2": {"Si*": 14, "CHC(C)N*": 2.2, "CHCHCH*": 1.2, "CHCC*": 1.1}, "most_limiting_step": "None was confirmed. Making Cl* + H* → HCl* ten times faster both ways raises the growth a few cycles later from 0.012 to 0.042, the most of 42 tried that pile up no residue, but that gain fades. Over the last 20 of 200 more cycles the mean growth is 0.0033 with that haste, and 0.0068 without. No other step was followed so long."}}, "RPBE": {"outcomes": {"50 to 650 °C": "no growth of CoSi2"}, "°C": [100, 150, 200, 250, 300, 350, 400], "Co in a cycle": [0, 0, 0, 0, 0, 0, 0], "Si in a cycle": [0, 0, 0, 0, 0, 0, 0], "Co from the precursor alone, with no sink for its carbon": [0, 0, 0, 0, 0, 0, "etches all within reach"], "Co from the precursor alone, if its residues can form solids, and its carbon graphite, with no barrier": [0, 0, 0, 0, 0, 0, 0], "still_changing_in_the_last_cycle": "525 to 575 and 650 °C", "C left in broken ligands by its first dose": [0, 0, 0, 0, 0, 0, 0], "at_400_°C_where_the_cycles_give_no_growth": {"left_on_each_nm2": {"Si*": 11, "Co*": 4.5}, "most_limiting_step": "Cl* + H* → HCl*, in the dose and purge of SiH2Cl2. Its barrier on the bare face is 1.01 eV. Made ten times faster both ways, it raises the growth a few cycles later from 0.00026 to 0.0024, the most of 11 tried that pile up no residue. Over the last 20 of 200 more cycles the mean growth is 0.0029 with that haste, and 0.0003 without."}}, "rev-vdW-DF2, if every adsorbate crowds every other": {"50 to 75 °C": "no growth of CoSi2", "100 °C": "no growth of CoSi2, with solid Si3N4 favoured", "125 to 225 °C": "no growth of CoSi2, with solid C favoured", "250 to 650 °C": "no growth of CoSi2"}, "rev-vdW-DF2, if a metal atom can join or leave the film with one halogen, as at a kink": {"50 to 75 °C": "no growth of CoSi2, with solid Si3N4 favoured", "100 to 175 °C": "no growth of CoSi2, with solid C favoured", "200 to 300 °C": "no growth of CoSi2, with solid Si3N4 favoured", "325 to 550 °C": "no growth of CoSi2, with solid C favoured", "575 to 650 °C": "self-limited growth, with solid C favoured"}}, "one_simulated_cycle": {"about": "Cycle 41 of rev-vdW-DF2's simulation at 575 °C, on each nm². Only the largest amounts are given.", "doses": [{"dose": "Co(iPr-dad)2", "gases_given_off_less_taken_up": {"H2(g)": 2.5, "HCN(g)": 0.78, "Co(iPr-dad)2(g)": -0.19, "CH3CCH(g)": 0.097, "C2H2(g)": 0.0054}, "left_after_its_purge": {"Si*": 15, "C2*": 3.1, "Co*": 0.52, "CHCC*": 0.14}, "change_in_solids": {}}, {"dose": "SiH2Cl2", "gases_given_off_less_taken_up": {"SiH2Cl2(g)": -9500, "SiCl2(g)": 9500, "H2(g)": 9500, "C2H2(g)": 1.0, "HCl(g)": 0.78}, "left_after_its_purge": {"Si*": 15, "C2*": 2.3, "Co*": 0.33}, "change_in_solids": {"CoSi2(s)": 0.19}}]}, "simulated_window_up_to_400_°C": {"rev-vdW-DF2": "none", "r²SCAN+rVV10": "none", "optB88-vdW": "none", "RPBE": "none", "agreement": "No functional has one.", "rev-vdW-DF2, if every adsorbate crowds every other": "none", "rev-vdW-DF2, if a metal atom can join or leave the film with one halogen, as at a kink": "none"}}